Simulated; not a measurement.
{"formula": "CuAu3Zn8", "space_group": "Fmmm", "property": "optical response and colour of a metal", "method": {"name": "r²SCAN", "program": "dft", "known_error": "In our tests on 21 metals, its reflectance near 633 nm missed the measured one by 4 percentage points in the median, but by 19 to 28 in copper, TiN and AuAl₂, and in an earlier test by 38 in VN."}, "notes": ["The spectrum is that of independent particles, without local fields or spin–orbit coupling. The free electrons' damping isn't calculated, but taken as 0.1 eV. The transitions between bands are smeared by 0.1 eV, and their lifetimes, which would smooth peaks and dips, are left out.", "A reflectance is a flat surface's at normal incidence, and the colour is that of its mirror reflection in daylight. They and ε are means over polarisations. The film is free-standing and has that mean ε, and the sunlight is AM1.5G. The sphere is far smaller than the wavelength, and a value for a range is a mean over photon energy.", "r²SCAN puts the filled d bands of Au too high, so any transitions from them begin too low, in a true metal by some tenths of an eV.", "The lowest plasmon is taken as the first energy at which ε₁ rises through zero with an ε₂ under 2, or under 5 if that zero is sharp. The strongest peak of energy loss can lie far higher. Over 8 eV ε₁ often grazes zero, so the plasmon can be many eV wide, and another zero could have counted. Its energy hasn't been tested against measurement."], "values": {"unscreened_plasma_energy_of_free_electrons_eV": 7.55, "least_unscreened_plasma_energy_over_polarisations_eV": 6.66, "polarisation_of_plasmon_and_onset": "along b", "lowest_plasmon_eV": 10.45, "interband_onset_eV": null, "reflectance_percent": {"450 nm": 67, "550 nm": 80, "633 nm": 81, "650 nm": 81}, "permittivity_at_633_nm": {"ε1": -19, "ε2": 14}, "interband_ε2": {"0.5 eV": 96, "0.75 eV": 43, "1 eV": 31, "1.25 eV": 22, "1.5 eV": 16, "2 eV": 13, "3 eV": 8.0, "5 eV": 4.1}, "plasmonic_quality_−ε1/ε2_at_633_nm": 1.3, "colour_CIELAB": {"L*": 91, "a*": -2, "b*": 10, "C*": 10}, "sunlight_absorbed_by_an_opaque_piece_percent": 19, "daylight_through_a_10_nm_film_percent": 27, "width_of_hyperbolic_range_eV": 0.0, "absorption_of_a_small_sphere_in_water_um2_per_um3": {"400 to 700 nm": 18, "700 to 1350 nm": 2.0}, "mean_interband_ε2_from_800_to_2500_nm": 36}, "structure": {"cell": {"a": 6.242, "b": 8.737, "c": 14.122}, "sites": [["Cu", "4a", 0, 0, 0], ["Au", "4b", 0, 0, 0.5], ["Au", "8f", 0.25, 0.25, 0.25], ["Zn", "16m", 0, 0.2441, 0.0948], ["Zn", "16n", 0.2351, 0, 0.1476]], "relaxed_in": "r²SCAN", "starting_structure": "a calculated one from the Alexandria database"}, "ground_state": {"method": "r²SCAN", "program": "dft", "energy_above_hull_meV_per_atom": 51, "magnetic_order": "none"}, "notes_on_the_results": {"notes": ["The free electrons' plasma energy is 7.55 eV (6.7 along a, 8.2 along b and 7.7 along c). The plasmon is given for light polarised along b, where the crystal conducts best. That polarisation's ε₁ first rises through zero at 8.80 eV, but with an ε₂ of 2.1 that is too damped to count as a plasmon. With such a loss a zero counts only if its width is under a fifth of its energy, and this one's width is more than that energy. The lowest zero that is sharp, or has little loss, is the plasmon at 10.45 eV.", "Up to 8 eV, the mean ε₂ of the transitions between bands has a local peak of 9.0 at 3.2 eV. For light polarised along b, the ε₂ of the transitions between bands is already over 1 at 0.3 eV, the lowest energy that is looked at, so no onset is given. A clear window, in which it stays under 1 just above the plasmon, is looked for only where the plasmon lies under 5 eV.", "At 633 nm, by axis, ε is −15 + 28i along a, −21 + 5.8i along b and −20 + 9.6i along c. Depending on the polarisation, it reflects 70% along a, 90% along b and 84% along c, a contrast of 20 points.", "The absorption of a small sphere of it in water has no strong, clear peak between 0.5 and 5 eV, but rises to 130 μm² per μm³ by 5 eV. The sphere's plasmon needs ε₁ near −3.5 and a small ε₂."]}, "run_times": {"this_property": ["r²SCAN single point with independent-particle optics (12 atoms, 300 k-points, 150-point k-mesh for the optics, 146 bands, k·p interpolation between the k-points): 2.9 min on 4 vCPUs (Intel Xeon)."]}}